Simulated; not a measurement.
{"formula": "RbAgPuTe3", "space_group": "Cmcm", "property": "altermagnetism and spin splitting", "method": {"name": "r²SCAN+rVV10", "program": "dft", "known_error": "Its classing of a given order agreed with a second analysis for all 137 antiferromagnets in our tests, so it is as sure as the calculated order and structure."}, "notes": ["The values leave out spin–orbit coupling.", "The remaining notes are on the crystal's structure and ground state.", "A partly filled 5f shell has several states in r²SCAN, and a calculation can end in one that is up to 0.1 eV per atom above the lowest, with another gap and another ranking of the magnetic orders.", "The moments on plutonium are the spins alone, without the orbital moment, which opposes the spin and is usually as large or larger. The real moments on plutonium, and their order, may be quite different, or they may vanish. With five 5f electrons plutonium's real moment is about 1 μB at most, and with six it is zero, so a larger spin here doesn't mean a larger real moment.", "The ground state's band edges weren't searched for again with spin–orbit coupling, so its gap with that may be too wide. The ground state's two gaps alone don't show whether spin–orbit coupling has inverted the bands.", "r²SCAN+rVV10 can choose the wrong magnetic order, or give one to a crystal that really has none."], "caution": "The crystal's structure or ground state is in some doubt; see the notes after the results.", "structure": {"cell": {"a": 4.5, "b": 15.669, "c": 11.501}, "sites": [["Rb", "4c", 0, 0.2481, 0.25], ["Ag", "4c", 0, 0.5386, 0.25], ["Pu", "4a", 0, 0, 0], ["Te", "4c", 0, 0.9312, 0.25], ["Te", "8f", 0, 0.37, 0.5449]], "relaxed_in": "r²SCAN+rVV10", "starting_structure": "a calculated one from the Open Quantum Materials Database"}, "values": {"is_altermagnet": false, "largest_spin_moment_within_a_sphere_μB": 4.58, "best_other_order_less_best_altermagnet_meV_per_magnetic_atom": -12}, "ground_state": {"method": "r²SCAN+rVV10", "program": "dft", "energy_above_hull_meV_per_atom": 10, "magnetic_order": "antiferromagnetic"}, "notes_on_the_results": {"notes": ["In the calculated order, spins are parallel out to 7.30 Å, and opposed in all of the Pu–Pu pairs at 8.15 Å and in none at 9.00 Å. The real crystal's pattern can be another.", "It isn't an altermagnet, since a translation takes one spin's atoms to the other's, which makes the two spins' bands the same at every k-point. Of the orders that were searched, the best altermagnet lies 12 meV per Pu higher. That compares the best order of each sort on the structure and k-points of the search's rougher runs, and so leaves out what each gains by relaxing.", "The remaining notes are on the crystal's structure and ground state.", "In r²SCAN+rVV10, a gap as narrow as this crystal's is often half the real one, or less."]}}